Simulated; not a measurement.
{"formula": "Sr2VN3", "space_group": "C2/c", "property": "point defect", "of": {"defect": "interstitial N"}, "method": {"name": "DD-RSH-CAM supercell at one k-point, with the atoms held where r²SCAN left them after a search in PBEsol, and corrected for its size", "program": "VASP 6.6.1, with our DFT code for the band gap and the permittivities, and pydefect 0.10.1 for the correction", "known_error": "This sort of defect wasn't checked systematically, but donors' levels deeper than 0.1 eV were 0.4 eV from measured ones on average, and anion vacancies' 0.2 eV."}, "notes": ["Charges from +3 to −3 were calculated, in a supercell of 72 atoms whose images lie 10.2 Å apart. There, at one mean-value k-point, away from Γ, VASP relaxed 25 defect structures with PBEsol, and then, with r²SCAN, the best at each charge that the defect held. A relaxation stops, often at its first step in the second functional, once it is predicted to gain under 4 meV more in the first or 8 meV in the second, and that gain is counted. One that runs out of steps may have up to 50 meV left. The size correction (after Kumagai and Oba) uses a static permittivity of 15 to 25 by axis.", "VASP then ran DD-RSH-CAM on six of the defect's structures and on the perfect cell, with the atoms held. Those are the states that were stable in r²SCAN or might become so, and the hybrid hasn't tested any other charge. The valence-band top is the perfect cell's highest level, moved by r²SCAN's step from its k-point to the true top, and the gap of 3.1 eV is DD-RSH-CAM's by our DFT code. DD-RSH-CAM's share of exact exchange falls from 100% at short range to 16% at long range, which is the inverse of the crystal's electronic permittivity, and is half way between at 0.4 Å. Where a band edge is made of d levels whose shell isn't full, DD-RSH-CAM's gap can be far too wide: by 1 to 3 eV in the monoxides from MnO to NiO (Liu et al., 2020, J. Phys.: Condens. Matter 32, 015502). In our tests it is 0.7 eV too wide in TiO₂, whose shell is empty, and in LiCoO₂, whose cobalt has no moment, it is 6.5 eV where HSE06 gives 4.2.", "The search stops at a charge of +3, though the defect has more electrons to lose. So a level may be missing where the Fermi level is low.", "Each charge's spin was chosen at a k-point that splits degenerate levels, and in PBEsol unless another came close there, so a higher one may be the true one. Only its likeliest places were calculated, so a lower one may have been missed. Only the nearest neighbours are listed, so longer bonds may be left out.", "The remaining notes are on the crystal's structure and ground state.", "The gap in r²SCAN is typically 20 to 30% too narrow, by our tests."], "caution": "Some of these results are doubtful; see the notes after them.", "values": {"host_band_gap_eV": 3.05, "stable_charges": [3, 1, 0, -1], "further_charges_may_be_stable": true, "transition_levels": [{"charges": "+3/+1", "above_valence_band_eV": 0.51, "below_conduction_band_eV": 2.54}, {"charges": "+1/0", "above_valence_band_eV": 1.11, "below_conduction_band_eV": 1.94}, {"charges": "0/-1", "above_valence_band_eV": 2.38, "below_conduction_band_eV": 0.68}]}, "structure": {"cell": {"a": 5.703, "b": 10.987, "c": 12.296, "beta": 90.75}, "sites": [["Sr", "8f", 0.2456, 0.1109, 0.4228], ["Sr", "8f", 0.2464, 0.1973, 0.8539], ["V", "8f", 0.2449, 0.4978, 0.3359], ["N", "4e", 0, 0.0237, 0.25], ["N", "4e", 0, 0.5516, 0.25], ["N", "8f", 0.2239, 0.3399, 0.3666], ["N", "8f", 0.2394, 0.0894, 0.0467]], "relaxed_in": "r²SCAN", "starting_structure": "a calculated one from the Materials Project"}, "ground_state": {"method": "r²SCAN", "program": "our DFT code", "energy_above_hull_meV_per_atom": 0, "magnetic_order": "none"}, "notes_on_the_results": {"notes": ["As the Fermi level rises through the gap, the defect's charge goes from +3 to +1, then 0, then −1. (+3/+1) lies 0.51 eV above the valence-band top and 2.54 eV below the conduction-band bottom. It takes more than one electron at once (negative U), and there the charge +2 lies 0.46 eV higher. (+1/0) lies 1.11 eV above the valence-band top and 1.94 eV below the conduction-band bottom. (0/−1) lies 2.38 eV above the valence-band top and 0.68 eV below the conduction-band bottom.", "Counting from the valence-band top, the study from r²SCAN's energies, in HSE06's gap of 2.5 eV, has (+3/+1) at 0.18 eV; (+1/0) at 0.91 eV; (0/−1) at 1.97 eV. That puts (+3/+1) 2.35 eV, (+1/0) 1.63 eV and (0/−1) 0.57 eV below HSE06's conduction-band bottom.", "At a charge of −1, it has 1 N at 1.42 Å. At a charge of 0, with one unpaired electron and 69% of the atoms' spin on two N, it has 1 N at 1.35 Å. At a charge of +1, it has 1 N at 1.27 Å. At a charge of +3, it has 2 N at 1.33 Å, and one N atom has moved 0.9 Å towards it.", "At a charge of +1, DD-RSH-CAM leaves a force of 2.5 eV/Å, net of any in the perfect cell, on an atom, so that state might gain up to some tenths of an eV by relaxing."]}, "run_times": {"this_property": ["Our DFT code, r²SCAN DFPT permittivity and Born charges with their ground state (24 atoms, 48 k-points, further k-points of its own for the field's response): 57 s on 16 vCPUs (AMD EPYC).", "Our DFT code, RPA@r²SCAN dielectric matrix at one q-point with its ground state (24 atoms, 3 k-points, 1,607 empty bands, 150 eV screening cutoff): 56 s on 16 vCPUs (AMD EPYC).", "Our DFT code, DD-RSH-CAM single point (24 atoms, 30 k-points): 1.7 min on 16 vCPUs (AMD EPYC).", "Our DFT code, DD-RSH-CAM's screened stand-in single point with band energies (24 atoms, 30 k-points, bands at 5 k-points): 4.5 min on 16 vCPUs (AMD EPYC).", "Our DFT code, r²SCAN single point (24 atoms, 30 k-points): 16 s on 4 vCPUs (AMD EPYC).", "Our DFT code, HSE06 single point with band energies (24 atoms, 30 k-points, bands at 5 k-points): 4.6 min on 16 vCPUs (AMD EPYC).", "Our DFT code, r²SCAN single point with band energies (24 atoms, 75 k-points, bands at 4 k-points): 12 s on 16 vCPUs (AMD EPYC).", "Our DFT code, r²SCAN DFPT Γ-point phonons, permittivity and Born charges with their ground state (24 atoms, 48 k-points, further k-points of its own for the field's response): 99 s on 16 vCPUs (AMD EPYC).", "pydefect, finite-size charge corrections, 41 runs: 2 to 5 s each on 4 vCPUs (AMD EPYC), summing to 99 s.", "Its runs, timed or not, include those on the perfect crystal, and the semilocal search for the defect's structures."]}}